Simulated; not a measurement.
{"formula": "VB4O7", "space_group": "Cmcm", "property": "orbital make-up of the electronic states", "method": {"name": "r²SCAN+U (U = 1 eV on V), with Löwdin's projections of the states", "program": "our DFT code", "known_error": "In our tests on eleven compounds of Cr to Ni, VASP's U, which acts on other orbitals than our DFT code's, gave the d states 1 to 9 points more of the valence edge, in one made the lowest empty state another band's, and moved the d states' centre up by up to 0.4 eV and the anion's p down by up to 0.6 in the five where those were compared, while another choice of orbitals often changes a share by 10 to 60% of itself."}, "notes": ["Our DFT code projects the states on free atoms' orbitals, made orthogonal by Löwdin's method, and our own script averages over energy, so counts and shares are approximate.", "A shell's centre is the mean energy of the middle 80% of its filled states, over all its element's atoms, and its marks are the means around their 10% and 90% points. Its count includes its share of the bonds, so a formally empty shell has one too.", "Energies are from the valence-band top, and states are counted down to −12 eV. A shell may have gaps between its marks, so its centre is a mean and needn't be a level. Weight in a distant band can pull a mark far out, and the centre too.", "The U lowers the filled states of the shell that it acts on and raises the empty ones, so these figures depend on its size.", "The shares of the highest filled and the lowest empty state are means over any states that are degenerate with them. Those within 0.3 eV can differ, since a flatter band nearby can outweigh that state.", "The rest of the states lies in shells that aren't named, such as most elements' outer s, or in no orbital, as between the atoms. Most metals' empty p shells aren't projected on, so their neighbours' counts and shares take in part of that weight.", "The remaining notes are on the crystal's structure and ground state.", "In our tests on oxides, the gap in r²SCAN with a U missed measured ones by 0.5 eV on average, and was about as often too wide as too narrow.", "r²SCAN+U can choose the wrong magnetic order, or give one to a crystal that really has none."], "caution": "Some of these results are doubtful; see the notes after them.", "values": {"filled_shells": {"V 3d": {"electrons_per_atom": 3.4, "centre_eV": -0.9, "lower_mark_eV": -5.8, "upper_mark_eV": 0.0}, "B 2p": {"electrons_per_atom": 1.0, "centre_eV": -8.92, "lower_mark_eV": -10.9, "upper_mark_eV": -5.9}, "O 2p": {"electrons_per_atom": 4.7, "centre_eV": -6.51, "lower_mark_eV": -10.4, "upper_mark_eV": -3.7}}, "shares_within_0.3_eV_of_the_valence_band_top_percent": {"V 3d": 89, "O 2p": 9, "B 2p": 1, "the rest": 1}, "shares_within_0.3_eV_of_the_conduction_band_bottom_percent": {"V 3d": 78, "O 2p": 6, "B 2p": 3, "the rest": 13}, "shares_of_the_highest_filled_state_percent": {"V 3d": 86, "O 2p": 12, "B 2p": 1, "the rest": 1}, "shares_of_the_lowest_empty_state_percent": {"V 3d": 71, "O 2p": 6, "B 2p": 3, "the rest": 20}}, "structure": {"cell": {"a": 10.969, "b": 6.434, "c": 5.266}, "sites": [["V", "4c", 0, 0.2393, 0.25], ["B", "8e", 0.2056, 0, 0], ["B", "8g", 0.1174, 0.6906, 0.25], ["O", "4c", 0, 0.5801, 0.25], ["O", "8g", 0.2193, 0.5249, 0.25], ["O", "16h", 0.131, 0.1824, 0.5269]], "relaxed_in": "r²SCAN+U (U = 1 eV on V)", "starting_structure": "a calculated one from the Alexandria database"}, "ground_state": {"method": "r²SCAN+U", "program": "our DFT code", "energy_above_hull_meV_per_atom": 45, "magnetic_order": "antiferromagnetic"}, "notes_on_the_results": {"notes": ["What a shell has below the lowest energy that is counted, as in the 2s bands of N, O and F, is left out, so its count can be short. That limit may run through a band here, so the marks and centres of B 2p and O 2p may depend on it."]}, "run_times": {"this_property": ["Our DFT code, r²SCAN+U single point with density of states (48 atoms, 75 k-points, 600-point k-mesh for the density of states, spin-polarised): 5.0 min on 16 vCPUs (AMD EPYC)."]}}